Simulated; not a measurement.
{"formula": "Sc6Ge2Te3S", "space_group": "C2/m", "property": "plasma frequency and Fermi velocity", "method": {"name": "r²SCAN", "program": "The DFT code and BoltzTraP2 26.3.1", "known_error": "In our tests on 28 metals, its plasma frequencies missed the measured ones by 13% in the median and were mostly too high, most of all in the magnets Fe and FeSn, at 1.7 and 2.6 times the measured."}, "notes": ["BoltzTraP2 interpolated the bands from 614 irreducible k-points. The sums over the Fermi surface are at 300 K, without spin–orbit coupling. The plasma frequency is Drude's, unscreened. All electrons are taken to have one mean free path λ, which isn't calculated. Correlations that make electrons heavier are left out."], "values": {"plasma_frequency_eV": 3.17, "rms_fermi_velocity_1e5_m_per_s": 4.84, "resistivity_times_mean_free_path_1e-16_ohm_m2": 25.0, "lowest_plasma_frequency_eV": 2.26, "highest_plasma_frequency_eV": 3.55, "resistivity_times_mean_free_path_along_best_axis_1e-16_ohm_m2": 19.4, "resistivity_times_mean_free_path_along_worst_axis_1e-16_ohm_m2": 46.0}, "structure": {"cell": {"a": 17.555, "b": 3.968, "c": 8.081, "beta": 104.84}, "sites": [["Sc", "4i", 0.1586, 0, 0.6019], ["Sc", "4i", 0.1734, 0, 0.0628], ["Sc", "4i", 0.4909, 0, 0.2728], ["Ge", "4i", 0.3339, 0, 0.1698], ["Te", "2a", 0, 0, 0], ["Te", "4i", 0.3347, 0, 0.6662], ["S", "2c", 0, 0, 0.5]], "relaxed_in": "r²SCAN", "starting_structure": "a calculated one from the Alexandria database"}, "ground_state": {"method": "r²SCAN", "program": "dft", "energy_above_hull_meV_per_atom": 17, "magnetic_order": "none"}, "notes_on_the_results": {"notes": ["The plasma frequency is 3.55 eV at 19° from [101], 3.52 along b and 2.26 at 23° from [10−1], with a root mean square of 3.17. On their own k-mesh, these sums have 0.37 states per eV and atom at the Fermi level.", "The resistivity times λ is 19.4 × 10⁻¹⁶ Ω m² along b, 21.3 at 21° from [101] and 46.0 at 21° from [10−1], with a harmonic mean of 25.0."]}, "run_times": {"this_property": ["r²SCAN single point with band energies, 5 runs (12 atoms, 200 k-points): from 14 s (bands at 86 k-points) to 31 s (bands at 614 k-points) on 16 vCPUs (AMD EPYC), summing to 1.9 min.", "BoltzTraP2, band interpolation and Boltzmann transport, 3 runs (12 atoms, 4 bands): from 2 s (86 irreducible k-points) to 3 s (614 irreducible k-points) on 4 vCPUs (Intel Xeon), summing to 8 s.", "Together these used 30 vCPU-minutes."]}}